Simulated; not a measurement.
{"step": "SiClF2* → SiF2* + Cl*", "face": "hexagonal MoSi₂(10-11)", "about": "Part of a network of reactions for the thermal atomic layer deposition of MoSi2 on itself. The slab was cut from the crystal at rev-vdW-DF2's lattice (a = 4.612, c = 6.600 Å), and is 6.8 Å thick, with its lowest 45% of atoms held and Si outermost. In rev-vdW-DF2 it had the lowest surface energy, by only 0.7%, of 24 endings of 6 low-index faces that aren't polar, each in its smallest cell, at chemical potentials midway between those of the film's equilibria with its two neighbouring solids. In rev-vdW-DF2's tests of this slab with Cl, CO and an adatom, a finer k-mesh than the energies' moved an energy of adsorption by up to 0.02 eV (1.5%), a wider cell (where the site was the same) by 0.02 eV (1.3%), and more held layers by 0.03 eV (2.0%), where the percentages are of those energies' mean size. The solid MoSi2 of a cycle's reactions is the usual form, against which this one's static energy is +0.028 eV an atom in rev-vdW-DF2. The film is taken to be this form of the crystal, though it may grow in another, or be amorphous.", "method": "Plane-wave PAW DFT in our DFT code. rev-vdW-DF2 made the structures and vibrations, from starts that learned potentials proposed, and r²SCAN+rVV10, optB88-vdW and RPBE are single points on those structures. optB88-vdW is close kin to rev-vdW-DF2, so their agreement shows little, and RPBE has no dispersion, so it binds large fragments too weakly. A star marks what is adsorbed. Each fragment is alone in its cell on a clean face, where a film that grows is crowded and rough. Energies are electronic, with no zero-point energy unless they say so. The slab is Mo18Si42, with its lowest 27 atoms held, in a cell of 1.07 nm² by 22.5 Å, with a dipole correction. Its k-mesh is 2×2 shifted for structures and 3×3 for energies, which are extrapolated from a Gaussian smearing of 0.2 eV. Each energy had a search for lower electronic states. rev-vdW-DF2's also tested for a magnet, and the other methods have spin only where it found one. Wavenumbers are with the slab held still, so by the reduced mass the stretch of a bond to one of its atoms is too low, by up to about half where that atom is much the lighter. Reactants and products are each at their lowest found, and apart, from runs that aren't among those timed here. Atoms count as bonded within 1.22 times the sum of their covalent radii plus 0.1 Å, and hollows of different stacking aren't told apart.", "search": "The learned potential PET-MAD began 18 scans and 40 guesses with the bonds half made, and refined the lowest, which it also tried at 24 other places. Another learned potential climbed from 32 copies of the lowest tops. DFT tried 2 of the lowest paths, and a lower one may exist. Moves between sites and conformers are taken to be faster than the step. One calculator jumped between all these structures, which is the likely cause of any warning on its trajectory's energy.", "known_errors": ["Against 15 barriers of small molecules on Ru, Rh, Ir and NiAl, derived from measurements (three are those of functionals that match molecular beams, one of them RPBE), the mean absolute error was 0.41 eV (46% of the mean size) in rev-vdW-DF2, 0.50 (55%) in r²SCAN+rVV10, 0.35 (39%) in optB88-vdW and 0.16 (18%) in RPBE. On average rev-vdW-DF2 put the 7 from the gas 0.56 eV (77%) too low, the 5 splittings on the surface 0.29 eV (31%) too low and the 3 recombinations 0.28 eV (22%) too high. In rev-vdW-DF2, 29 differences between them of over 0.2 eV (0.87 on average) were 58% off, and 86% had the right sign. So rev-vdW-DF2 missed our pass mark (0.2 eV and 25%, with differences under 50% off and 85% right in sign). RPBE met it. Trends between faces are barely tested. No measured case had a halogen, a precursor or a large ligand, or was on Mo or a silicide.", "A random 162 steps were searched again on PET-MAD alone, about three times as hard and from another seed. In rev-vdW-DF2 its top was over 0.1 eV lower (about 14% of a typical barrier) in 24, and that much higher in 11. Only 10 of the lower ones were converged saddles that lead to the products, and those were at most 0.5 eV lower.", "As a test of the program alone, VASP made r²SCAN+rVV10 single points on the same structures for 1099 steps of smaller fragments without spin. Its barriers differed from our DFT code's by a mean 0.004 eV (0.6% of their mean size), and by at most 0.03."], "outcome": "The top is a saddle that was converged on DFT's forces, with a negative curvature along its mode. DFT relaxations from its two sides gave the structures before and after it. Those could stop at 0.05 eV/Å, so either may be a shelf and no true minimum.", "top_above_the_reactants_eV": {"rev-vdW-DF2": 0.09, "r²SCAN+rVV10": 0.12, "optB88-vdW": 0.12, "RPBE": 0.17, "range": "0.08 eV, 64% of their mean size (0.03 eV without RPBE)"}, "reaction_energy_eV": {"rev-vdW-DF2": -0.55, "r²SCAN+rVV10": -0.65, "optB88-vdW": -0.55, "RPBE": -0.43, "range": "0.22 eV, 40% of their mean size (0.10 eV without RPBE)", "signs": "agree"}, "rates": {"about": "By transition-state theory, at kT/h over the highest in free energy of the top and the two sides, with no tunnelling, diffusion or count of equivalent paths. Where two fragments meet, a constant is per site, and is to be multiplied by both coverages. The adsorbate's atoms vibrate harmonically on a rigid slab, with imaginary modes and those under 50 cm⁻¹ raised to that, which understates the entropy of what is loosely bound.", "°C": [200, 300, 400], "forward": {"rev-vdW-DF2_zero_point_change_to_the_top_eV": -0.02, "rev-vdW-DF2_prefactor_over_the_top_at_300_°C_per_s": "1.7e+12", "log10_rate_constant_per_s": {"rev-vdW-DF2": [11.4, 11.6, 11.7], "r²SCAN+rVV10": [11.1, 11.3, 11.5], "optB88-vdW": [11.1, 11.4, 11.5], "RPBE": [10.6, 10.9, 11.1], "range": [0.8, 0.7, 0.6], "range_without_RPBE": [0.3, 0.3, 0.2]}}, "backward": {"rev-vdW-DF2_zero_point_change_to_the_top_eV": -0.01, "rev-vdW-DF2_prefactor_over_the_top_at_300_°C_per_s": "4.0e+12", "log10_rate_constant_per_s": {"rev-vdW-DF2": [5.9, 7.1, 7.9], "r²SCAN+rVV10": [4.5, 5.9, 6.9], "optB88-vdW": [5.7, 6.9, 7.8], "RPBE": [6.3, 7.4, 8.2], "range": [1.8, 1.5, 1.3], "range_without_RPBE": [1.4, 1.2, 1.0]}}}, "in_rev-vdW-DF2": {"apart": {"SiClF2*": "Si to 1 Mo", "Cl*": "Cl to 1 Mo and 1 Si", "SiF2*": "Si to 1 Mo and 1 Si"}, "along_the_path": {"before": {"eV_against_the_top_on_the_structures_mesh": -0.09, "parting_Si2–Cl4_Å": 2.13, "bonded": "Si to 1 Mo"}, "top": {"eV_against_the_top_on_the_structures_mesh": 0.0, "parting_Si2–Cl4_Å": 2.52, "bonded": "Si to 1 Mo and 1 Si; Cl to 1 Si"}, "after": {"eV_against_the_top_on_the_structures_mesh": -0.26, "parting_Si2–Cl4_Å": 3.71, "bonded": "Si to 1 Mo and 1 Si; Cl to 1 Si"}}, "at_the_top": {"bonds_to_the_slab_Å": {"Si2–Mo(s)": [2.47], "Si2–Si(s)": [2.81], "Cl4–Si(s)": [2.33]}, "own_bonds_Å": {"F1–Si2": 1.61, "Si2–F3": 1.63, "Si2–Cl4": 2.52}, "bader_charge_e": -0.61, "bader_charges_e": {"F1": -0.85, "Si2": 1.77, "F3": -0.86, "Cl4": -0.67}, "work_function_eV": {"clean": 5.07, "with_it": 5.43}, "d_band_centre_of_the_bonded_atoms_when_clean_eV": -0.1, "largest_move_of_a_slab_atom_Å": 0.3, "wavenumbers_cm-1": "15 70 86 91 146 182 187 192 282 375 777 833", "structure_Å": "F1 0.00 0.00 2.47; Si2 0.92 -0.45 1.23; F3 2.35 -0.58 2.01; Cl4 0.66 -2.94 1.60; Mo(s) 0.83 0.30 -1.12; Si(s) -1.51 -1.06 -0.02; Si(s) 0.13 -3.72 -0.52"}}, "doubts": ["Some of these results are doubtful; see the notes after them."], "notes_on_the_results": {"doubts": ["On a rigid slab the saddle has no imaginary mode, so its lowest one is left out of the rates."]}, "run_times": ["a search for a fragment's poses with the learned potential PET-MAD (64 atoms): 334 s on 16 vCPUs (AMD EPYC).", "a search for a step's saddles with the learned potential PET-MAD (64 atoms): 808 s on 16 vCPUs (AMD EPYC).", "rev-vdW-DF2 search for a saddle and its ends in our DFT code, with the learned potential PET-MAD choosing the steps, 2 runs (64 atoms): 146 to 355 s each on 16 vCPUs (AMD EPYC, Intel Xeon).", "rev-vdW-DF2 relaxation of a slab in our DFT code (60 atoms): 35 s on 16 vCPUs (Intel Xeon).", "rev-vdW-DF2 single point on a slab in our DFT code, with a search for lower electronic states, 3 runs (60 to 64 atoms): 17 to 202 s each on 16 vCPUs (AMD EPYC).", "r²SCAN+rVV10 single point on a slab in our DFT code, with a search for lower electronic states, 2 runs (60 to 64 atoms): 61 to 137 s each on 16 vCPUs (AMD EPYC, Intel Xeon).", "optB88-vdW single point on a slab in our DFT code, with a search for lower electronic states, 2 runs (60 to 64 atoms): 23 to 101 s each on 16 vCPUs (AMD EPYC, Intel Xeon).", "RPBE single point on a slab in our DFT code, with a search for lower electronic states, 2 runs (60 to 64 atoms): 34 to 71 s each on 16 vCPUs (Intel Xeon).", "searches for saddles and their ends with a learned potential, and not DFT (64 atoms): 20 s on one shared H100.", "rev-vdW-DF2 force constants of an adsorbate by finite differences in our DFT code (64 atoms): 176 s on 16 vCPUs (AMD EPYC)."]}